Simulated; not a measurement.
{"material": "amorphous Ge₅₀Sb₁₁Se₃₉", "nominal_atomic_percent": {"Ge": 50.0, "Sb": 11.0, "Se": 39.0}, "how_its_cells_were_made": "A learned potential (a NEP) cooled 6 melts of about 100 atoms (starting temperature 1200 K) at 0.7 K/ps, under 0.3 GPa, and another, PET-MAD, annealed them. VASP, in r²SCAN+rVV10 without spin, then relaxed each glass's atoms and volume at 0 K. The melts were cooled under a load, which was chosen to bring six trial glasses near their measured densities. So fast a quench leaves more disorder than a real glass has, and the composition may really crystallise or unmix.", "cell": "Number 2 of 6. One cell's values scatter about the glass's.", "atoms_in_the_cell": {"Ge": 50, "Sb": 12, "Se": 39}, "structure": {"method": "A learned potential's quench, last relaxed in r²SCAN+rVV10 by our DFT code.", "cubic_cell_side_angstrom": 13.954, "positions_angstrom": {"Ge": [[4.74, 1.16, 5.02], [2.98, 12.95, 13.15], [10.21, 3.12, 11.56], [7.37, 4.93, 10.0], [8.64, 5.29, 0.82], [7.57, 9.28, 1.55], [6.94, 7.1, 0.52], [6.09, 9.37, 3.51], [5.29, 1.57, 1.44], [6.83, 6.11, 7.89], [0.41, 8.96, 3.47], [8.31, 1.09, 0.53], [4.45, 3.94, 8.03], [13.12, 11.01, 2.95], [2.08, 13.31, 6.5], [4.28, 9.84, 10.85], [5.82, 5.02, 4.01], [9.28, 3.53, 9.36], [10.09, 5.17, 4.22], [10.58, 8.96, 4.52], [9.87, 8.71, 2.19], [8.14, 1.44, 8.65], [4.62, 5.17, 12.79], [12.1, 5.74, 2.73], [10.35, 0.4, 3.62], [2.66, 8.46, 4.6], [1.38, 0.1, 3.18], [13.17, 3.69, 13.62], [3.33, 12.08, 9.73], [0.86, 4.04, 7.18], [11.4, 1.02, 11.86], [10.21, 13.82, 6.14], [8.12, 4.31, 3.07], [4.96, 1.9, 10.91], [12.88, 11.96, 5.21], [7.82, 11.12, 13.79], [10.97, 10.85, 1.74], [8.44, 1.85, 2.86], [0.08, 11.4, 8.72], [6.75, 13.39, 13.39], [11.54, 11.19, 8.99], [6.83, 7.73, 12.09], [8.46, 3.26, 13.28], [9.05, 7.2, 5.26], [10.88, 13.45, 9.96], [10.46, 13.95, 13.84], [6.61, 7.31, 4.69], [0.76, 9.68, 12.1], [6.41, 3.68, 11.96], [1.57, 2.5, 2.25]], "Sb": [[2.18, 4.05, 12.6], [13.09, 7.91, 8.72], [11.2, 3.37, 5.79], [0.41, 5.82, 10.3], [10.53, 11.14, 6.4], [10.47, 11.4, 13.15], [6.25, 10.29, 7.44], [4.97, 7.75, 6.81], [10.87, 6.85, 0.55], [0.92, 5.71, 1.84], [12.25, 0.8, 1.73], [11.24, 4.93, 8.18]], "Se": [[6.91, 10.1, 11.63], [13.61, 1.52, 12.47], [9.09, 7.0, 7.64], [0.72, 12.3, 1.65], [1.3, 9.47, 9.53], [3.84, 2.69, 3.25], [13.77, 0.3, 5.09], [11.47, 9.19, 10.33], [6.85, 11.07, 5.08], [6.55, 4.19, 6.37], [12.63, 7.58, 4.54], [11.28, 3.18, 1.3], [1.37, 7.31, 12.2], [0.82, 10.98, 6.4], [4.79, 13.02, 0.96], [8.68, 6.66, 11.04], [3.89, 9.49, 2.7], [7.97, 0.68, 6.43], [2.31, 6.04, 3.99], [3.17, 10.31, 12.95], [1.2, 13.29, 9.58], [4.75, 13.42, 11.27], [0.48, 8.2, 1.22], [9.42, 12.16, 3.06], [1.81, 6.11, 7.91], [8.46, 13.54, 10.15], [13.61, 4.11, 5.11], [3.32, 13.07, 4.29], [4.75, 6.23, 0.96], [5.66, 1.64, 8.62], [2.63, 1.91, 0.07], [2.77, 2.7, 10.44], [11.5, 0.78, 7.99], [13.37, 3.29, 8.89], [11.78, 4.87, 11.94], [6.54, 0.42, 3.38], [4.78, 6.96, 11.12], [2.72, 2.59, 6.79], [4.35, 12.19, 7.53]]}}, "density": {"method": "The volume that VASP's r²SCAN+rVV10 gave after the learned potential's quench.", "known_error": "It was about 4% under the measured density in 32 chalcogenide glasses and films.", "g_per_cm3": 5.0}, "thermal_conductivity": {"method": "Calculated by the harmonic theory of Allen and Feldman, in r²SCAN+rVV10 without spin, by our plane-wave PAW DFT code. That relaxed the cell's atoms again at its volume, to 0.003 eV/Å, and found its force constants by perturbation theory, at 300 eV and Γ. They were interpolated to 4×4×4 wavevectors, with the long-ranged forces of the Born charges. A mode's diffusivity sums its couplings to the others by the heat flux, and we gave that sum's delta function a Gaussian's standard deviation of 0.43 meV, which is four spacings of the lower half of the modes. The modes have Bose–Einstein statistics, and the structure is frozen at every temperature. Anharmonicity, the long free paths of sound waves, any electrons' heat and a film's interfaces are left out.", "known_error": "It usually reads low, and it failed its check on changes. For about 35 chalcogenide glasses and films at room temperature, it gave a median of about 0.75 of the measured value, and 0.6 to 1.15 for eight in ten. Most bulk selenides read about 0.7, as did Ge₂Sb₂Te₅, the best-measured film, while one laboratory's films and two Te-rich glasses mostly read high. It followed the changes among bulk Ge–Ga–Se glasses, but among like tellurides it did worse than assuming none. Other temperatures are unchecked, and many such glasses soften or crystallise below 600 K.", "at_300_k_w_per_m_k": 0.187, "along_x_y_and_z_at_300_k_w_per_m_k": [0.182, 0.191, 0.186], "by_temperature_w_per_m_k": {"100 K": 0.164, "150 K": 0.177, "200 K": 0.182, "250 K": 0.185, "300 K": 0.187, "400 K": 0.188, "500 K": 0.189, "600 K": 0.189}}, "dielectric_response": {"method": "Perturbation theory in r²SCAN+rVV10 by our DFT code, on one shifted k-point, with the ions' part from the harmonic modes at Γ. One soft mode can dominate that part in a cell.", "known_error": "These weren't checked against measurements, and defect levels in a quenched cell's gap can inflate them. In 99 chalcogenide cells the electronic constant was a median 6% above that of a method in VASP, and the static one 9%. In this cell, the program warned that the k-points may be too few for this response.", "electronic_dielectric_constant": 16.1, "static_dielectric_constant": 24.5, "mean_born_charges_e": {"Ge": 1.27, "Sb": 1.34, "Se": -2.04}}, "run_times": ["r²SCAN+rVV10 relaxation, perturbation theory with a field and Allen–Feldman sums in our DFT code (101 atoms): 927 s on 16 vCPUs (AMD EPYC)."]}